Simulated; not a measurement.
{"formula": "Sc2Cr4Zn3C3", "space_group": "C2/c", "property": "Bader charges", "method": {"name": "r²SCAN, with Bader's analysis of the density", "program": "our DFT code", "known_error": "In our tests on over 100 crystals, our DFT code's and VASP's mean charges of an element differed by 0.01 e in the median, and by about 0.3 e at most, in perchlorates, where our DFT code's match a calculation with all the electrons."}, "notes": ["A Bader charge is not an oxidation state: in a salt it's usually smaller, and in an alloy it also counts how the atoms share the space.", "Our own script averages the atoms' charges, and gives any maximum of the density on a bond between two like atoms of a non-metal or metalloid to those atoms.", "Electrons between the atoms, as in an electride, count as an atom's unless the density has a maximum there.", "The remaining notes are on the crystal's structure and ground state.", "r²SCAN can give a metal moments that are too large, or that the real one lacks, and can choose the wrong order."], "values": {"mean_charges_e": {"Sc": 1.63, "Cr": 0.91, "Zn": -0.61, "C": -1.69}, "mean_basin_volumes_Å3": {"Sc": 10.5, "Cr": 10.4, "Zn": 17.9, "C": 11.2}}, "structure": {"cell": {"a": 9, "b": 5.198, "c": 13.237, "beta": 103.64}, "sites": [["Sc", "8f", 0.0409, 0.0795, 0.8886], ["Cr", "8f", 0.1089, 0.4052, 0.0742], ["Cr", "8f", 0.2304, 0.4221, 0.4258], ["Zn", "4e", 0, 0.4278, 0.25], ["Zn", "8f", 0.2454, 0.1609, 0.2509], ["C", "4c", 0.25, 0.25, 0], ["C", "8f", 0.0866, 0.26, 0.4997]], "relaxed_in": "r²SCAN", "starting_structure": "a calculated one from the Open Quantum Materials Database"}, "ground_state": {"method": "r²SCAN", "program": "our DFT code", "energy_above_hull_meV_per_atom": 0, "magnetic_order": "antiferromagnetic"}, "run_times": {"this_property": ["Our DFT code, r²SCAN single point with Bader charges (24 atoms, 300 k-points, spin-polarised): 5.3 min on 16 vCPUs (Intel Xeon)."]}}